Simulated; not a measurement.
{"material": "amorphous Zn₃₁Al₃₀In₂₆Ga₁₃ oxide", "nominal_atomic_percent": {"Al": 12.79, "Ga": 5.54, "In": 11.09, "O": 57.36, "Zn": 13.22}, "how_its_cells_were_made": "The learned potential PET-MAD-S 1.6 cooled 6 melts of about 100 atoms (starting temperature 3100 to 4000 K) at 69 to 250 K/ps, with its pressure corrected to DFT's, to 45% of their starting temperature, and then to 300 K in a few ps. VASP, in r²SCAN+rVV10 without spin, then relaxed each glass's atoms and volume at 0 K. Springs kept the hot anions from pairing. So fast a quench leaves more disorder than a real glass has, and the composition may really crystallise or unmix.", "cell": "Number 1 of 6. One cell's values scatter about the glass's.", "atoms_in_the_cell": {"Al": 13, "Ga": 6, "In": 11, "O": 58, "Zn": 13}, "structure": {"method": "A learned potential's quench, last relaxed in r²SCAN+rVV10 by our DFT code.", "cubic_cell_side_angstrom": 10.746, "positions_angstrom": {"Al": [[5.9, 6.64, 3.3], [2.5, 3.73, 9.92], [0.87, 9.1, 2.09], [5.22, 2.64, 6.93], [0.46, 7.65, 9.86], [6.73, 0.08, 6.4], [7.74, 1.41, 1.43], [2.27, 3.27, 6.68], [8.82, 9.71, 8.57], [2.96, 0.02, 2.9], [2.22, 3.27, 2.36], [7.8, 1.85, 4.57], [4.03, 5.12, 1.22]], "Ga": [[3.5, 0.74, 9.04], [0.19, 5.47, 6.03], [9.17, 7.13, 3.3], [8.88, 9.31, 1.14], [6.37, 3.94, 2.43], [2.52, 7.6, 7.61]], "In": [[9.5, 3.61, 2.75], [1.44, 6.17, 2.06], [0.8, 10.65, 7.5], [4.57, 1.33, 1.03], [7.81, 5.24, 5.36], [8.84, 5.76, 0.49], [5.6, 7.62, 6.16], [0.03, 1.1, 10.28], [8.49, 6.45, 8.24], [5.33, 5.81, 8.81], [3.57, 8.47, 0.02]], "O": [[3.29, 9.78, 4.38], [0.7, 3.03, 10.01], [10.12, 5.67, 2.38], [2.17, 7.61, 9.42], [8.1, 9.44, 10.18], [3.92, 3.46, 6.04], [8.38, 8.32, 7.36], [7.74, 10.49, 1.96], [7.52, 10.69, 4.79], [2.17, 4.32, 0.9], [6.76, 6.07, 6.94], [6.08, 4.73, 4.1], [1.15, 10.53, 3.28], [6.55, 1.88, 5.97], [7.32, 5.78, 9.78], [3.33, 6.79, 1.41], [4.55, 10.44, 10.19], [1.04, 6.92, 6.74], [10.46, 8.75, 8.75], [7.13, 2.21, 2.93], [10.24, 6.1, 9.7], [1.16, 4.07, 5.53], [2.08, 4.13, 8.21], [9.57, 1.32, 4.22], [4.96, 3.42, 1.36], [6.57, 1.57, 0.1], [8.23, 7.51, 1.43], [10.57, 10.23, 0.95], [7.97, 4.22, 1.52], [3.63, 2.31, 10.02], [4.56, 6.81, 4.51], [8.66, 3.53, 4.71], [9.71, 6.45, 5.05], [5.59, 8.27, 2.54], [1.53, 1.64, 6.44], [0.66, 2.92, 3.07], [0.53, 7.75, 0.87], [3.11, 4.63, 3.08], [1.79, 0.23, 9.32], [9.82, 8.83, 2.99], [4.04, 4.89, 10.15], [2.66, 9.51, 1.58], [4.33, 1.12, 7.43], [4.13, 6.8, 7.38], [5.7, 5.76, 1.77], [2.71, 1.63, 2.08], [7.46, 6.97, 4.07], [9.43, 1.92, 1.22], [9.65, 4.91, 7.3], [9.82, 0.52, 8.53], [5.31, 7.7, 9.95], [4.77, 0.31, 2.76], [5.74, 3.68, 8.23], [2.43, 9.33, 6.96], [5.51, 9.6, 6.15], [7.32, 10.65, 8.0], [10.64, 9.7, 5.81], [1.55, 7.81, 3.38]], "Zn": [[0.06, 4.27, 8.73], [3.6, 8.08, 3.15], [6.36, 7.5, 0.75], [9.36, 10.11, 4.41], [1.51, 9.12, 4.88], [4.14, 4.83, 4.7], [6.47, 10.5, 9.75], [5.58, 3.21, 10.06], [10.68, 1.0, 2.49], [6.28, 9.98, 3.21], [3.78, 10.47, 6.1], [10.16, 8.04, 6.62], [0.33, 2.26, 5.03]]}}, "density": {"method": "The volume that VASP's r²SCAN+rVV10 gave after the learned potential's quench.", "known_error": "It was 4% from the measured density (root mean square) in 45 oxide glasses and dense films.", "g_per_cm3": 5.1}, "thermal_conductivity": {"method": "Calculated by the harmonic theory of Allen and Feldman, in r²SCAN+rVV10 without spin, by our plane-wave PAW DFT code. That relaxed the cell's atoms again at its volume, to 0.003 eV/Å, and found its force constants by perturbation theory, at 500 eV and Γ. They were interpolated to 4×4×4 wavevectors, with the long-ranged forces of the Born charges. A mode's diffusivity sums its couplings to the others by the heat flux, and we gave that sum's delta function a Gaussian's standard deviation of 1.2 meV, which is four spacings of the lower half of the modes. The modes have Bose–Einstein statistics, and the structure is frozen at every temperature. Anharmonicity, the long free paths of sound waves, any electrons' heat and a film's interfaces are left out.", "known_error": "It usually reads low, and it failed its check on films. For about 55 bulk oxide glasses at room temperature, it gave a median 0.8 of the measured value, and 0.65 to 1.1 for eight in ten. About a quarter of those were measured as diffusivities, which we multiplied by our own heat capacities. For 19 oxide and nitride films the median was 0.8 too, but that range was 0.5 to 1.6, and it predicted the changes between one laboratory's films no better than assuming none. In–Zn and In–Ga–Zn oxides read 0.45 to 0.75, and no oxide of Hf or Zr could be checked. Other temperatures are nearly unchecked, and the cold values can be much lower still, as Si₃N₄'s was at 100 K.", "cautions": ["Some of these results are doubtful; see the notes after them."], "at_300_k_w_per_m_k": 0.766, "along_x_y_and_z_at_300_k_w_per_m_k": [0.8, 0.734, 0.764], "by_temperature_w_per_m_k": {"100 K": 0.396, "150 K": 0.538, "200 K": 0.641, "250 K": 0.714, "300 K": 0.766, "400 K": 0.831, "500 K": 0.867, "600 K": 0.889}, "notes_on_the_results": {"cautions": ["In this cell, the Bragg reflections are near or over our limit for a glass, so there may be some crystalline order."]}}, "dielectric_response": {"method": "Perturbation theory in r²SCAN+rVV10 by our DFT code, on a shifted 2×2×2 mesh, with the ions' part from the harmonic modes at Γ. One soft mode can dominate that part in a cell.", "known_error": "These weren't themselves checked against measurements. In 356 oxide cells both constants were a median 2% above those of a method in VASP, whose static constant erred by about 25% against measured oxides. That one was 1.6 to 1.8 times too high for five of nine films with much La or Zr, and only 0.4 to 0.6 of the four highest measured constants, those of Nb₂O₅, SrTa₂O₆, LaLuO₃ and a bismuth borate.", "electronic_dielectric_constant": 3.59, "static_dielectric_constant": 11.0, "mean_born_charges_e": {"Al": 2.76, "Ga": 2.87, "In": 3.12, "O": -1.98, "Zn": 2.1}}, "notes_on_the_results": {"remarks": ["1 of the 6 melts showed Bragg peaks at first, and ended amorphous only when cooled again, faster."]}, "run_times": ["r²SCAN+rVV10 relaxation, perturbation theory with a field and Allen–Feldman sums in our DFT code (101 atoms): 514 s on 16 vCPUs (AMD EPYC)."]}